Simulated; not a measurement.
{"formula": "Lu4Sc2C3S3", "space_group": "C2/c", "property": "spin–orbit splittings at the band edges", "method": {"name": "r²SCAN with spin–orbit coupling", "program": "dft", "known_error": "In our tests on 11 semiconductors with no atom heavier than tellurium, r²SCAN's split-off energies were typically 5% under the measured ones (in Carrier and Wei, arXiv:cond-mat/0403409), while its gaps are usually too narrow, and its spin splittings have had only one test against measurement (Sakano et al., arXiv:1205.3005)."}, "notes": ["The bands, and so the gap, were made self-consistent with spin–orbit coupling, with no atom moved.", "The crystal has an inversion, which with time reversal keeps every level twofold, so no band's spins are split.", "Coordinates of k are in the reciprocal axes of the conventional cell."], "caution": "The crystal's structure or ground state is in some doubt; see the notes after the results.", "values": {"r²SCAN_gap_without_the_coupling_eV": 0.08, "r²SCAN_gap_with_the_coupling_eV": 0.05, "valence_top_at": "Γ", "conduction_bottom_at": "zone-boundary point k = (1, 0, 0)", "valence_spin_splitting_meV": 0, "valence_spin_splitting_coefficient_α_eV_Å": 0, "conduction_spin_splitting_meV": 0, "conduction_spin_splitting_coefficient_α_eV_Å": 0}, "structure": {"cell": {"a": 10.644, "b": 6.144, "c": 12.816, "beta": 106.04}, "sites": [["Lu", "8f", 0.1182, 0.084, 0.1044], ["Lu", "8f", 0.2155, 0.0827, 0.3956], ["Sc", "8f", 0.0496, 0.4174, 0.9008], ["C", "4c", 0.25, 0.25, 0], ["C", "8f", 0.081, 0.257, 0.5], ["S", "4e", 0, 0.9082, 0.25], ["S", "8f", 0.1626, 0.4208, 0.2502]], "relaxed_in": "r²SCAN", "starting_structure": "a calculated one from the Open Quantum Materials Database"}, "ground_state": {"method": "r²SCAN", "program": "dft", "energy_above_hull_meV_per_atom": 23, "magnetic_order": "none"}, "notes_on_the_results": {"notes": ["Without the coupling, neither edge is a threefold level that lies clear of the other bands, so no split-off energy is given.", "The remaining notes are on the crystal's structure and ground state.", "In r²SCAN, a gap as narrow as this crystal's is often half the real one, or less."]}, "run_times": {"this_property": ["r²SCAN+SOC single point with band energies (24 atoms, 72 k-points, with a search for the band edges over many further k-points): 70 s on 16 vCPUs (Intel Xeon)."]}}